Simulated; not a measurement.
{"formula": "C6H6N4NiS2", "space_group": "P2_12_12_1", "property": "orbital make-up of the electronic states", "method": {"name": "r²SCAN+rVV10, with Löwdin's projections of the states", "program": "our DFT code", "known_error": "In our tests on 61 crystals, our DFT code and VASP agreed within 0.05 eV on a centre and 1 point on a share nine times in ten, but another choice of orbitals often changes a share by 10 to 60% of itself, and typically moves a centre by 0.1 eV, or by 0.3 for an early metal's d and 0.7 for a metal's p."}, "notes": ["Our DFT code projects the states on free atoms' orbitals, made orthogonal by Löwdin's method, and our own script averages over energy, so counts and shares are approximate.", "A shell's centre is the mean energy of the middle 80% of its filled states, over all its element's atoms, and its marks are the means around their 10% and 90% points. Its count includes its share of the bonds, so a formally empty shell has one too.", "What a shell has below the lowest energy that is counted, as in the 2s bands of N, O and F, is left out, so its count can be short.", "Energies are from the valence-band top, and states are counted down to −12 eV. A shell may have gaps between its marks, so its centre is a mean and needn't be a level. Weight in a distant band can pull a mark far out, and the centre too.", "The shares of the highest filled and the lowest empty state are means over any states that are degenerate with them. Those within 0.3 eV can differ, since a flatter band nearby can outweigh that state.", "The rest of the states lies in shells that aren't named, such as most elements' outer s, or in no orbital, as between the atoms. Most metals' empty p shells aren't projected on, so their neighbours' counts and shares take in part of that weight.", "The remaining notes are on the crystal's structure and ground state.", "Without a U, the gap in r²SCAN+rVV10 of a compound with moments on an open d shell can be several times too narrow.", "r²SCAN+rVV10 can choose the wrong magnetic order, or give one to a crystal that really has none."], "caution": "The crystal's structure or ground state is in some doubt; see the notes after the results.", "values": {"filled_shells": {"Ni 3d": {"electrons_per_atom": 8.3, "centre_eV": -1.94, "lower_mark_eV": -5.1, "upper_mark_eV": -0.6}, "C 2p": {"electrons_per_atom": 2.5, "centre_eV": -5.43, "lower_mark_eV": -7.7, "upper_mark_eV": -3.2}, "N 2p": {"electrons_per_atom": 3.7, "centre_eV": -4.38, "lower_mark_eV": -7.1, "upper_mark_eV": -1.2}, "H 1s": {"electrons_per_atom": 0.6, "centre_eV": -6.27, "lower_mark_eV": -8.1, "upper_mark_eV": -3.6}, "S 3p": {"electrons_per_atom": 4.3, "centre_eV": -2.23, "lower_mark_eV": -6.1, "upper_mark_eV": -0.2}}, "shares_within_0.3_eV_of_the_valence_band_top_percent": {"S 3p": 55, "N 2p": 21, "Ni 3d": 20, "C 2p": 1, "the rest": 3}, "shares_within_0.3_eV_of_the_conduction_band_bottom_percent": {"Ni 3d": 68, "S 3p": 15, "N 2p": 9, "C 2p": 3, "the rest": 6}, "shares_of_the_highest_filled_state_percent": {"S 3p": 54, "N 2p": 23, "Ni 3d": 19, "C 2p": 1, "the rest": 4}, "shares_of_the_lowest_empty_state_percent": {"Ni 3d": 68, "S 3p": 14, "N 2p": 8, "C 2p": 3, "H 1s": 1, "the rest": 6}, "other_spins_edge_below_the_valence_band_top_eV": 0.1, "other_spins_edge_above_the_conduction_band_bottom_eV": 2.06, "top_and_bottom_have_opposite_spins": true}, "structure": {"cell": {"a": 8.855, "b": 8.934, "c": 11.81}, "sites": [["Ni", "4a", 0.102, 0.1624, 0.1274], ["C", "4a", 0.0439, 0.3413, 0.3559], ["C", "4a", 0.0674, 0.5685, 0.8759], ["C", "4a", 0.0772, 0.9948, 0.629], ["C", "4a", 0.194, 0.3627, 0.6317], ["C", "4a", 0.2225, 0.8035, 0.3937], ["C", "4a", 0.248, 0.487, 0.1243], ["N", "4a", 0.0017, 0.9632, 0.1332], ["N", "4a", 0.0981, 0.7643, 0.3787], ["N", "4a", 0.1938, 0.9387, 0.6328], ["N", "4a", 0.2042, 0.366, 0.1208], ["H", "4a", 0.0694, 0.642, 0.9498], ["H", "4a", 0.0852, 0.6352, 0.7996], ["H", "4a", 0.0743, 0.3676, 0.654], ["H", "4a", 0.1573, 0.4855, 0.8839], ["H", "4a", 0.2055, 0.3053, 0.5504], ["H", "4a", 0.2573, 0.3011, 0.6959], ["S", "4a", 0.1089, 0.1711, 0.3416], ["S", "4a", 0.1025, 0.147, 0.9154]], "relaxed_in": "r²SCAN+rVV10", "starting_structure": "a measured one from the Crystallography Open Database"}, "ground_state": {"method": "r²SCAN+rVV10", "program": "our DFT code", "energy_above_hull_meV_per_atom": 266, "magnetic_order": "ferromagnetic"}, "notes_on_the_results": {"notes": ["The remaining notes are on the crystal's structure and ground state.", "Its volume ends 6% smaller than in the measured structure from which it began."]}, "run_times": {"this_property": ["Our DFT code, r²SCAN+rVV10 single point with density of states (76 atoms, 3×3×3 k-mesh, 245-point k-mesh for the density of states, spin-polarised): 12 min on 16 vCPUs (AMD EPYC)."]}}